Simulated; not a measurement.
{"formula": "ScFe12", "space_group": "I4/mmm", "property": "electric field gradients and quadrupole couplings", "method": {"name": "r²SCAN", "program": "dft", "known_error": "In our tests on 74 crystals, none a known magnet or with a U, 83 quadrupole couplings lay typically 10% from the measured ones, but small ones can be far off, and in four salts with nearly degenerate d orbitals Fe's Mössbauer splittings were mostly 1.6 to 3 times too large."}, "notes": ["The gradients are for atoms at rest. Vzz is the tensor's principal value of largest size. A coupling is the size of eQVzz/h, for the isotope's tabulated quadrupole moment Q (Stone, IAEA, INDC(NDS)-0833, 2021). A site's number counts its element's sites in the structure's order.", "The gradients are those of the magnetic state, whose order, uneven filling of the orbitals or slight distortion can give a site a gradient or an asymmetry that the structure's symmetry forbids. Where it makes a site's atoms differ, the largest is given. An NQR line leaves out the hyperfine field of that order, which would split it.", "The remaining notes are on the crystal's structure and ground state.", "r²SCAN puts the magnetic metals Cr, Fe and Co too low in energy beside many of their compounds, so one that has been made can seem unstable, most of all where that element is among its competing phases.", "r²SCAN can give a metal moments that are too large, or that the real one lacks, and can choose the wrong order."], "caution": "Some of these results are doubtful; see the notes after them.", "values": {"sites": {"Sc": {"Vzz_1e21_V_per_m2": -1.08, "asymmetry": 0.0, "Vzz_axis": "along c", "isotope": "45Sc", "quadrupole_coupling_size_MHz": 5.73, "highest_NQR_line_MHz": 1.23}, "Fe1": {"Vzz_1e21_V_per_m2": -3.57, "asymmetry": 0.88}, "Fe2": {"Vzz_1e21_V_per_m2": 2.12, "asymmetry": 0.22}, "Fe3": {"Vzz_1e21_V_per_m2": -5.48, "asymmetry": 0.78}}}, "structure": {"cell": {"a": 8.358, "c": 4.755}, "sites": [["Sc", "2a", 0, 0, 0], ["Fe", "8f", 0.25, 0.25, 0.25], ["Fe", "8i", 0.3572, 0, 0], ["Fe", "8j", 0.2845, 0.5, 0]], "relaxed_in": "r²SCAN", "starting_structure": "a guess, made by putting other elements into another crystal's structure, and relaxing or resizing it with learned potentials"}, "ground_state": {"method": "r²SCAN", "program": "dft", "energy_above_hull_meV_per_atom": 60, "magnetic_order": "ferrimagnetic"}, "notes_on_the_results": {"notes": ["At Fe1, Fe2 and Fe3, a coarser mesh of k-points may change the gradient by up to a quarter, or by 0.04 × 10²¹ V/m² where it is small.", "Where the asymmetry is near 1, Vzz's sign and axis say little."]}, "run_times": {"this_property": ["r²SCAN single point with electric field gradients, 2 runs (13 atoms, spin-polarised): 62 s (648 k-points) and 92 s (1,215 k-points) on 16 vCPUs (Intel Xeon)."]}}